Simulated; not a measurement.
{"formula": "MoS2", "space_group": "P6_3/mmc", "property": "electronic permittivity and Born charges", "method": {"name": "HSE06 perturbation theory, with the ions held, on the structure from r²SCAN+rVV10", "program": "dft", "known_error": "In our tests of HSE06 on 19 crystals without moments, the electronic permittivity was typically 2% from the measured one, and at worst 35% too low."}, "notes": ["The indices and the reflectance, at normal incidence, hold well below the gap and above the vibrations, and the polarisability is by Clausius and Mossotti's relation. A single permittivity is a mean over directions, and the single index and the reflectance follow from the mean electronic permittivity. The principal indices are listed lowest first, and the birefringence is their spread.", "Tensors have x along a and y in the plane of a and b, and a Born tensor is that of the atom at its site's listed position, with a row for each direction of the field.", "The structure's stability wasn't tested in HSE06."], "caution": "Some of these results are doubtful; see the notes after them.", "structure": {"cell": {"a": 3.173, "c": 12.435}, "sites": [["Mo", "2c", "1/3", "2/3", 0.25], ["S", "4f", "1/3", "2/3", 0.6249]], "relaxed_in": "r²SCAN+rVV10", "starting_structure": "a measured one from the Crystallography Open Database"}, "values": {"electronic_permittivity": 11.3, "refractive_index": 3.36, "principal_refractive_indices": [2.326, 3.778, 3.778], "birefringence": 1.452, "reflectance_below_the_gap": 0.293, "electronic_polarisability_Å3_per_formula_unit": 10.0, "electronic_permittivity_tensor": [[14.3, 0, 0], [0, 14.3, 0], [0, 0, 5.41]], "born_charges_e": [{"site": "Mo", "mean": -0.82, "tensor": [[-1.0, 0, 0], [0, -1.0, 0], [0, 0, -0.46]]}, {"site": "S", "mean": 0.41, "tensor": [[0.5, 0, 0], [0, 0.5, 0], [0, 0, 0.23]]}]}, "measured": ["The measured electronic permittivity is 6.2, along c, by polarised infrared reflectance, on a single crystal (quoted by Xu et al., arXiv:0904.3322, 2009).", "The measured electronic permittivity is 15.2, in the basal plane, by polarised infrared reflectance, on a single crystal (quoted by Xu et al., arXiv:0904.3322, 2009).", "The measured refractive index is about 4.07, for light of 1,550 nm polarised in the basal plane, by spectroscopic ellipsometry, on exfoliated multilayer flakes (Munkhbat et al., ACS Photonics, 2022).", "The measured birefringence is about 1.34, negative, for light of 1,550 nm, by spectroscopic ellipsometry, on exfoliated multilayer flakes (Munkhbat et al., ACS Photonics, 2022).", "An index that is measured with visible or near-infrared light lies above its long-wavelength limit, and the more so the nearer the light is to the gap.", "Measured: electronic permittivity 6.25 (2H, single crystal, along c, 298 K, infrared reflectance).", "Measured: electronic permittivity 15.2 (2H, in the basal plane, 298 K, Lorentz oscillator reflectance fit).", "Measured: refractive index 4.7 (molybdenite, at 589.3 nm).", "Measured: refractive index 4.7 (hexagonal, at 589 nm, single value for anisotropic crystal).", "Measured: size of the birefringence 1.34 (layered, uniaxial, at 1550 nm, optically negative, spectroscopic ellipsometry)."], "ground_state": {"method": "r²SCAN+rVV10", "program": "dft", "energy_above_hull_meV_per_atom": 0, "magnetic_order": "none"}, "notes_on_the_results": {"notes": ["Where the gap without exact exchange is narrow or closed, as it is here, HSE06's electronic permittivity can be far off.", "The remaining notes are on the crystal's structure and ground state.", "At its size, the gap in r²SCAN+rVV10 is typically 20 to 40% too narrow, by our tests, and can be under half the real one."]}, "run_times": {"this_property": ["HSE06 single point (6 atoms, 72 k-points): 14 s on 16 vCPUs (AMD EPYC).", "HSE06 DFPT permittivity and Born charges with their ground state (6 atoms, 72 k-points, 128-point k-mesh for the field's response in a reduced basis, 16-point k-mesh for the exact exchange in that response): 7.3 min on 16 vCPUs (Intel Xeon).", "Together these used 2.0 vCPU-hours."]}}